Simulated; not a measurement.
{"formula": "Li2ZnGe", "space_group": "F-43m", "property": "the gap and the moments in HISS, a hybrid with two range separations", "method": {"name": "a middle-range hybrid, starting from the crystal as relaxed in r²SCAN", "program": "dft", "run_in": "HISS", "in_general": "HISS has exact exchange only at middle range (Lucero et al., 2012). Spin–orbit coupling and zero-point motion are left out. Allowing for those, in our tests it usually beat HSE06 in main-group semiconductors above 1.5 eV (tetrahedral ones mostly within 0.3), copper and silver halides, and wide-gap ionic crystals, though there it stays too narrow. Narrower gaps were too wide, and transition-metal oxides' by up to 3 eV. The DFT code gives the levels and the moments, and our own scripts find the band edges among them.", "caveats": ["The authors of HISS fitted its three parameters partly to the band gaps of a small set of solids, and this crystal may have been among them."]}, "notes": ["The DFT code calculated the crystal as relaxed in r²SCAN, with no atom moved, in HISS, which has exact exchange only at middle range, on PBE: at most 36%, where two electrons are 0.8 Å apart, and none where they meet or are far apart."], "structure": {"cell": {"a": 6.099}, "sites": [["Li", "4a", 0, 0, 0], ["Li", "4c", 0.25, 0.25, 0.25], ["Zn", "4b", 0.5, 0.5, 0.5], ["Ge", "4d", 0.75, 0.75, 0.75]], "relaxed_in": "r²SCAN", "starting_structure": "a measured one from the Crystallography Open Database"}, "values": {"band_gap_by_HISS_in_eV": 0.5, "excess_of_the_least_direct_gap_over_the_band_gap_by_HISS_in_eV": 1.12}, "notes_on_the_results": {"notes": ["Band gap (HISS): 0.50 eV, indirect, from Γ to X. The least direct gap is 1.62 eV, at Γ. r²SCAN's own gap is 0.29 eV, and its least direct gap is 0.97 eV."]}, "run_times": {"this_calculation": ["HISS single point with band energies, 2 runs (4 atoms, 7×7×7 k-mesh): 21 s (bands at 2 k-points) and 47 s (bands at 3 k-points) on 16 vCPUs (AMD EPYC)."]}}